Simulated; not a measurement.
{"formula": "CuScSnSe3", "space_group": "P2_1/m", "property": "refractive index and optical absorption", "method": {"name": "r²SCAN by independent particles, moved to HSE06's gap, without excitons, local fields, phonons or spin–orbit coupling", "program": "dft", "known_error": "In our tests on 54 crystals with direct gaps over 1.2 eV, it missed the refractive index measured below the gap by 3% on average, while Abbe numbers were about a quarter too high, and absorption near the edge was often only half the measured."}, "notes": ["The onsets share the error of HSE06's gap. In our tests on 80 compounds of Cu or Ag, HSE06 missed the measured gap by 0.35 eV on average, and was usually too narrow.", "Coordinates of k are in the reciprocal axes of the conventional cell.", "The remaining notes are on the crystal's structure and ground state.", "r²SCAN puts Cu's and Ag's filled d levels too high, so such a compound's gap is typically 0.6 to 1.1 eV too narrow, and can close."], "caution": "Some of these results are doubtful; see the notes after them.", "structure": {"cell": {"a": 8.185, "b": 3.919, "c": 8.803, "beta": 104.96}, "sites": [["Cu", "2e", 0.0794, 0.25, 0.0819], ["Sc", "2e", 0.6763, 0.25, 0.6658], ["Sn", "2e", 0.1963, 0.25, 0.7407], ["Se", "2e", 0.1046, 0.25, 0.3661], ["Se", "2e", 0.5601, 0.25, 0.3437], ["Se", "2e", 0.7626, 0.25, 0.9809]], "relaxed_in": "r²SCAN", "starting_structure": "a calculated one from the Open Quantum Materials Database"}, "values": {"refractive_index_at_long_wavelengths": 3.3, "electronic_permittivity": 10.9, "refractive_index_at_589_nm": 4.05, "refractive_index_at_589_nm_by_polarisation": {"at 7° from a": 3.65, "along b": 4.1, "nearly perpendicular to the ab plane": 4.37}, "birefringence_at_long_wavelengths": 0.269, "birefringence_at_589_nm": 0.716, "abbe_number": null, "onset_of_direct_absorption_at_1_per_μm_eV": 2.09, "onset_above_band_gap_eV": 0.53, "onset_of_direct_absorption_at_10_per_μm_eV": 2.42, "direct_absorption_at_589_nm_per_μm": 1.2, "efficiency_of_an_ideal_solar_cell_0.5_μm_thick_by_direct_absorption_percent": 18.3}, "ground_state": {"method": "r²SCAN", "program": "dft", "energy_above_hull_meV_per_atom": 51, "magnetic_order": "none"}, "notes_on_the_results": {"notes": ["Every transition is moved up by 0.66 eV, which makes the least direct gap 1.73 eV, as in HSE06. The band gap in HSE06 is 1.56 eV, and without phonons nothing is absorbed between the two.", "The transition across r²SCAN's least direct gap, at a point near k = (0, 0, 0.22), is weak: its Kane energy 2|p|²/m is 0.07 eV, as a mean over polarisations. The first transition at that point whose mean Kane energy is 1 eV or more lies 1.51 eV higher.", "Direct absorption that is under 1 per μm, but can still matter in a thick piece, begins at the least direct gap of 1.73 eV.", "Some polarisation reaches 1 per μm at 1.74 eV, but from 1.86 to 2.06 eV none does, and only at 2.21 eV do they all. The first polarisation lies along b and the last along a, 90° apart. In between, the strongest absorption falls back to 0.71 per μm, at 1.94 eV.", "Up to 9 eV, the mean ε₂, smoothed by 0.1 eV, has a peak of 16 at 3.2 eV.", "Light of 589 nm lies above the direct gap, so the index there is the real part of a complex one, which we haven't tested and which can change fast with the wavelength. The mean index rises by 1.0224 from 656 to 486 nm, for an Abbe number of 3.0, which doesn't count, since the crystal absorbs at or near those wavelengths.", "Sunlight (AM1.5G) offers 27.0 mA/cm² above the band gap of 1.56 eV, of which a film 500 nm thick on a mirror, with no reflection at its front, absorbs 15.9 by direct transitions. With only the radiative loss of a perfect absorber with that gap, a film's efficiency would be 18.3%.", "Spin–orbit coupling, which is left out, narrows the band gap by 0.05 eV, but hardly changes the least direct one.", "A weaker band lies below the main absorption, and the onset at 1 per μm may be either's.", "The remaining notes are on the crystal's structure and ground state.", "The crystal's relaxation moved far from the starting structure."]}, "run_times": {"this_property": ["HSE06 single point with band energies (12 atoms, 70 k-points, bands at 7 k-points): 49 s on 16 vCPUs (Intel Xeon).", "r²SCAN single point with independent-particle optics (12 atoms, 72 k-points, 154 bands, k·p interpolation between the k-points): 1.7 min on 4 vCPUs (Intel Xeon).", "r²SCAN single point with independent-particle optics (12 atoms, 72 k-points, 1 k-point for the optics, 28 empty bands): 39 s on 4 vCPUs (Intel Xeon).", "Together these used 22 vCPU-minutes."]}}